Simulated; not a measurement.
{"formula": "Sr2CaMoO6", "space_group": "P2_1/c", "property": "point defect", "of": {"defect": "N on O's site", "site": ["O", "4e", 0.3644, 0.2322, 0.0475]}, "method": {"name": "r²SCAN supercell at one k-point, searched from several starting structures in PBEsol, corrected for its size, and set against HSE06's band edges", "program": "VASP 6.6.1, with our DFT code for the band edges and the permittivity, and pydefect 0.10.1 for the correction", "known_error": "Twenty-four acceptors' levels were 0.26 eV from measured ones on average, and mostly too deep; formation energies were 0.5 eV off for Schottky and Frenkel pairs, nearly all in halides, and a like calculation of neutral oxygen vacancies was 0.8 eV off."}, "notes": ["The remaining notes are on the crystal's structure and ground state.", "The gap in r²SCAN is typically 20 to 30% too narrow, by our tests."], "structure": {"cell": {"a": 5.749, "b": 5.871, "c": 9.979, "beta": 124.98}, "sites": [["Sr", "4e", 0.2583, 0.044, 0.7486], ["Ca", "2a", 0, 0, 0], ["Mo", "2d", 0.5, 0, 0.5], ["O", "4e", 0.191, 0.0268, 0.2733], ["O", "4e", 0.2714, 0.687, 0.04], ["O", "4e", 0.3644, 0.2322, 0.0475]], "relaxed_in": "r²SCAN", "starting_structure": "a measured one from the Crystallography Open Database"}, "values": {"host_band_gap_eV": 3.78, "stable_charges": [3, 2, -1], "further_charges_may_be_stable": true, "transition_levels": [{"charges": "+3/+2", "above_valence_band_eV": 1.02, "below_conduction_band_eV": 2.76}, {"charges": "+2/-1", "above_valence_band_eV": 2.02, "below_conduction_band_eV": 1.77}], "formation_energy_with_fermi_level_at_valence_band_top_eV": {"+3": -2.82, "+2": -1.8, "+1": 0.26, "0": 2.48, "-1": 4.24}, "formation_energy_with_fermi_level_in_mid_gap_eV": 1.98, "growth_for_these_energies": {"favours_the_defect": "most", "chemical_potentials_from_elements_at_0_K_eV": {"N": -1.03, "O": -3.62}, "in_equilibrium_with": ["N₂ gas at 1000 K and 1 bar", "solid CaO from the Materials Project", "solid SrO from the Materials Project", "solid Sr₂Mo₂O₅N from OQMD"]}, "unpaired_electrons": {"+3": 0, "+2": 1, "-1": 0}, "capture_of_a_carrier": {"charge_before": 0, "captures": "electron", "zero_phonon_line_eV": 2.03, "relaxation_energy_eV": 1.52, "mean_phonon_energy_meV": 49, "huang_rhys_factor": 30.9, "classical_barrier_to_nonradiative_capture_eV": 0.04, "emission_peak_if_radiative_eV": null, "emission_width_at_300_K_eV": null}}, "ground_state": {"method": "r²SCAN", "program": "our DFT code", "energy_above_hull_meV_per_atom": 0, "magnetic_order": "none"}, "notes_on_the_results": {"notes": ["Charges from +3 to −1 were calculated, in a supercell of 80 atoms whose images lie 11.5 Å apart. There, at one mean-value k-point, away from Γ, VASP relaxed 17 defect structures with PBEsol, and then, with r²SCAN, the best at each charge that the defect held. A relaxation stops, often at its first step in the second functional, once it is predicted to gain under 4 meV more in the first or 8 meV in the second, and that gain is counted. One that runs out of steps may have up to 50 meV left. The size correction (after Kumagai and Oba) uses a static permittivity of 21 to 25 by axis. Of three sites it is on the one that is lowest at a charge of −1, by 0.02 and 0.06 eV in PBEsol. Its other charges were started only there, and on another site its levels may differ.", "Aligned by the mean electrostatic potential, HSE06's valence-band top lies 0.74 eV below r²SCAN's, and its conduction-band bottom 0.27 eV above r²SCAN's, whose gap is 2.78 eV with the supercell's settings. Unless it is said below, a deep level stays put while those edges move, so its depth changes by that edge's shift.", "The level (+2/−1) takes more than one electron at once (negative U), and there the charge +1 lies 0.05 eV higher and 0 lies 0.26 eV higher.", "At a charge of −1, it has 1 Mo at 1.76 Å, 1 Ca at 2.35 Å and 2 Sr at 2.59 to 2.78 Å, where O had 1 Mo at 1.93 Å, 1 Ca at 2.31 Å and 2 Sr at 2.53 to 2.74 Å. At a charge of +2, with one unpaired electron and 61% of the atoms' spin on one N, it has 1 O at 1.36 Å and 1 Mo at 2.05 Å, where O had 1 Mo at 1.93 Å, 1 Ca at 2.31 Å and 2 Sr at 2.53 to 2.74 Å (of which 2 Sr are now 3.55 Å away and 1 Ca is now 2.56 Å away), and lies 1.0 Å off the site. At a charge of +3, it has 2 O at 1.39 to 1.53 Å and 1 Mo at 1.98 Å, where O had 1 Mo at 1.93 Å, 1 Ca at 2.31 Å and 2 Sr at 2.53 to 2.74 Å (of which 2 Sr are now 3.33 to 3.93 Å away and 1 Ca is now 2.73 Å away), and lies 1.0 Å off the site, and one O atom has moved 0.8 Å towards the defect's site.", "At a charge of 0 the defect can capture an electron from the conduction-band bottom, which frees 2.03 eV. The atoms then move, by 4.0 amu^½ Å in mass-weighted distance, and give 1.52 eV to phonons, so the emission peaks at 0.50 eV. Of that relaxation, 0.32 eV is the correction for the cell's size, mostly for the ions' polarisation beyond it. The motion and its forces are only those within the cell. By the forces that set off that motion, the phonons' mean energy is 49 meV, and so the Huang–Rhys factor is 31. That makes the band 0.65 eV wide at half its height in the cold, and 0.75 eV at 300 K. The two states' parabolas cross 0.04 eV up, which is the classical barrier to capture without light. Any error in HSE06's gap passes into these energies. This capture is at the level (0/−1), 1.76 eV above the valence-band top and 2.03 eV below the conduction-band bottom. That isn't among the levels above, since the state at a charge of 0 misses being stable by 0.26 eV where it comes nearest. In that state, with one unpaired electron and 59% of the atoms' spin on one N, it has 1 Mo at 1.94 Å, 1 Ca at 2.39 Å and 2 Sr at 2.63 to 2.76 Å, where O had 1 Mo at 1.93 Å, 1 Ca at 2.31 Å and 2 Sr at 2.53 to 2.74 Å. Stiff modes rule the phonons' mean energy, so the Huang–Rhys factor is a lower bound. By these energies so much of what the capture frees goes to phonons that it would hardly give light, so its peak and width are only for information. The electron is taken from its band's edge, though by this method it first traps itself in this crystal, by 0.35 eV, which would lower the zero-phonon line by as much. In our tests in GaN, this method's emission peaks were 0.15 to 0.9 eV too low.", "N₂ and O₂ are taken as no richer than at 1000 K and 1 bar, and all else is at 0 K. With the Fermi level less than 0.94 eV above the valence-band top its energy is below zero, so it would form until it had pushed the Fermi level back.", "By this method, the last hole at a charge of +3 is bound hardly more deeply, if at all, than one that traps itself in the perfect crystal, which gains 0.89 eV with its self-interaction avoided. So it may belong or pass to the host, and that charge may not be stable. No charge more positive than +3 was calculated, though it may reach one, so a level may be missing, and the formation energy too high. Only the nearest neighbours are listed, so longer bonds may be left out. In such a compound of Mo, HSE06's gap may be too wide as well as too narrow, and the levels' depths err with it. The edges' error also passes into the formation energies of charged states, and of those with a shallow or localised carrier."]}, "run_times": {"this_property": ["Our DFT code, r²SCAN single point (20 atoms, 36 k-points): 19 s on 4 vCPUs (AMD EPYC).", "Our DFT code, HSE06 single point with band energies (20 atoms, 36 k-points, bands at 6 k-points): 3.0 min on 16 vCPUs (AMD EPYC).", "Our DFT code, r²SCAN single point with band energies (20 atoms, 64 k-points, bands at 4 k-points): 29 s on 4 vCPUs (AMD EPYC).", "Our DFT code, r²SCAN DFPT Γ-point phonons, permittivity and Born charges with their ground state (20 atoms, 60 k-points, further k-points of its own for the field's response): 63 s on 16 vCPUs (AMD EPYC).", "pydefect, finite-size charge corrections, 20 runs: 2 to 3 s each on 4 vCPUs, summing to 46 s.", "Its runs, timed or not, include those on the perfect crystal, and any on an element, but not those behind its hull of competing phases."]}}